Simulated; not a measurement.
{"material": "amorphous SiO₂/largely crystalline HfO₂ with an oxide layer of 50% B and 50% Sc", "family": "dipole layers between amorphous silica and largely crystalline hafnia", "design": {"dopant": "B", "codopant": "Sc", "share": 50}, "added_cations_1e14_per_cm2": {"B": 3.63, "Sc": 3.63}, "method": "Learned potentials made this structure. NEP89 quenched the two films, and PET-MAD relaxed them, and then, with every mass set to 25 u, melted the middle of the stack at 5000 K, held it at 3200 K for 4.5 ps, cooled it to 1400 K in 9 ps and then to 100 K, and relaxed it. r²SCAN at 500 eV (PAW, Γ point, dipole correction) then relaxed it for up to 12 steps, towards 0.12 eV/Å. Atoms tagged 0 stayed where the potentials put them, and those tagged 2 moved as one body. The undoped stacks' and crystalline oxides' values were calculated beforehand in the DFT code, with the same PAW files. A threshold shift is the vacuum step of a blank, which is the same stack with a layer of HfO₂, less this stack's.", "check_against_measurements": "This method missed its check: for six elements, differences between mean shifts were 0.32 V off, where 0.25 was allowed and predicting no change gives 0.44. That supports a large change's direction, and not its size. The other quantities are unchecked. No measured shift was compared for B. Measured with Sc alone, in other stacks: −0.05 V for a whole film of its oxide, with fixed charge taken out (Adachi et al., ECS Transactions 11(4), 157, 2007).", "limits": "There is no silicon channel, gate metal or fixed charge, and the layer was put at the interface by hand. The potentials have no explicit long-range electrostatics. PET-MAD's energies favour large dipoles more than r²SCAN's do, so it probably exaggerates differences between layers. The slab's free faces can set its gap. The melt's height is fixed by an assumed volume for each oxide, which the added thickness mostly repeats.", "note": "This is one small glass. Its step scatters from glass to glass by 0.6 to 1.2 V, depending on the layer, so only the mean of many is a prediction. A state's shares are as the DFT code divides it among the atoms, and another division would give other shares.", "zero_of_the_shifts": "The blank only adds HfO₂ to HfO₂, which should shift nothing, yet its vacuum step lies 0.26 ± 0.05 V from that of the stack with no layer, for an unknown cause. So the zero of these shifts is unsure by about that much, and those from the blank were mostly more negative than the measured ones. This layer's mean shift is negative from the blank and positive from the stack with no layer, so the calculation doesn't show which way it moves a threshold.", "threshold_shift_of_all_cells_V": {"mean": -0.208, "standard_error": 0.075, "cells": 126, "mean_from_the_stack_with_no_layer": 0.061}, "r2SCAN": {"vacuum_step_hafnia_less_silica_eV": 0.306, "slab_gap_eV": 2.34, "highest_filled_state_shares": {"O": 0.94, "Si": 0.01, "Hf": 0.01, "B": 0.02, "Sc": 0.03}, "lowest_empty_state_shares": {"O": 0.53, "Si": 0.46, "Hf": 0.0, "B": 0.0, "Sc": 0.0}, "threshold_shift_V": -2.212, "largest_force_left_eV_per_angstrom": 0.867, "dopants": {"B": {"effective_coordination_number": 3.15, "oxygen_bond_angstrom": 1.393, "share_of_its_oxygens_on_Si": 0.42, "share_of_its_oxygens_on_Hf": 0.33}, "Sc": {"effective_coordination_number": 4.58, "oxygen_bond_angstrom": 2.058, "share_of_its_oxygens_on_Si": 0.33, "share_of_its_oxygens_on_Hf": 0.61}}, "Si_O_Si_bridges": 42, "oxygens_on_one_Si": 11, "O_O_bonds": 0}, "structure_from_the_learned_potentials": {"cell_angstrom": [10.5, 10.5, 29.0], "elements": "O O O O O Si O Si O O O O Si O Si O Si O Si O O O O Si O Si Si Si O Si O O O Si O Si Si O Si Si O O Si O O Si O Si O O O O O O O Si Si O O O O Si O O O O O O Si O O Si O Hf O O O O Hf Hf O O Hf O O Hf O O Hf O Hf O O O O O Hf O Hf O O O O O O O Hf O O O Hf Hf Hf O O Hf O Hf Hf O O O Hf Hf Hf O O O O O O Hf Hf Hf O O Hf O O O O O O Hf O O B Sc O O Sc B O O O B Sc O O O O Sc B O", "tags": "00010111010101100110000000010110111000000010110111001100010111111011110112222121121122112121222212112222122121122112121222111122211211121111121211111111111111111111", "positions_angstrom": [[1.98, 3.914, 8.06], [7.871, 2.614, 8.178], [5.545, 5.747, 6.682], [4.733, 7.862, 10.184], [4.013, 0.08, 6.102], [0.064, 1.618, 11.525], [3.429, 5.302, 10.388], [0.511, 4.792, 11.777], [9.98, 6.447, 5.3], [6.099, 1.12, 11.736], [4.756, 4.007, 8.449], [4.218, 1.991, 13.486], [0.583, 4.335, 8.789], [6.803, 9.462, 10.367], [3.937, 8.642, 11.372], [0.914, 9.46, 9.039], [7.845, 2.907, 6.563], [0.155, 3.213, 11.795], [2.032, 0.018, 9.662], [8.814, 4.104, 6.042], [8.344, 1.584, 5.727], [6.611, 7.559, 8.359], [1.002, 4.284, 5.646], [5.262, 9.753, 6.718], [1.362, 9.98, 6.526], [8.335, 0.04, 6.25], [10.143, 5.045, 6.14], [8.237, 9.932, 14.545], [5.351, 8.254, 6.094], [6.128, 5.061, 12.094], [9.253, 8.705, 14.812], [2.798, 0.661, 8.353], [8.336, 5.289, 14.215], [6.481, 10.061, 11.906], [1.842, 1.543, 15.763], [9.176, 7.733, 5.938], [5.084, 4.227, 6.88], [10.095, 8.07, 7.235], [2.203, 3.553, 6.472], [0.196, 9.522, 7.591], [6.27, 3.27, 6.312], [4.989, 9.603, 8.305], [5.184, 2.354, 12.284], [9.394, 0.018, 7.505], [9.076, 1.374, 10.57], [4.606, 4.236, 10.021], [2.123, 1.965, 6.167], [3.258, 5.893, 11.908], [7.725, 9.931, 12.93], [6.011, 4.903, 10.473], [6.756, 10.362, 6.589], [8.835, 9.25, 5.321], [2.99, 7.506, 12.033], [5.084, 9.278, 12.325], [10.26, 2.956, 8.962], [2.582, 0.539, 6.754], [6.294, 7.138, 6.812], [3.016, 9.798, 10.698], [7.734, 7.048, 6.131], [4.697, 5.661, 12.648], [8.193, 3.604, 16.228], [9.164, 4.651, 15.46], [9.794, 5.659, 12.355], [1.915, 5.177, 12.488], [1.202, 1.149, 10.466], [10.331, 5.324, 7.743], [4.387, 2.896, 10.916], [0.665, 5.1, 10.174], [8.989, 2.1, 9.185], [5.385, 4.752, 19.811], [3.7, 4.014, 6.064], [5.853, 8.636, 9.326], [10.146, 9.951, 17.623], [1.795, 7.287, 22.172], [5.292, 0.604, 23.7], [0.044, 0.918, 21.874], [5.291, 3.411, 23.638], [0.025, 1.943, 17.997], [8.795, 2.037, 22.167], [5.251, 0.963, 18.157], [8.701, 2.153, 19.92], [1.792, 0.604, 23.695], [3.677, 3.452, 19.512], [5.226, 0.828, 16.065], [5.296, 8.664, 23.646], [5.296, 7.288, 22.177], [3.62, 7.689, 18.022], [1.792, 7.514, 19.996], [3.545, 9.953, 23.272], [8.774, 7.502, 20.063], [0.046, 9.955, 23.27], [7.036, 7.391, 18.183], [3.544, 0.919, 21.88], [8.795, 5.852, 23.697], [5.29, 5.851, 23.7], [7.048, 8.696, 21.695], [1.583, 0.376, 17.398], [0.044, 6.171, 21.878], [8.731, 0.864, 18.172], [5.246, 7.54, 20.039], [1.793, 5.851, 23.693], [3.544, 6.171, 21.877], [1.791, 3.412, 23.633], [7.044, 6.172, 21.885], [4.542, 9.181, 15.295], [3.538, 3.441, 21.683], [0.042, 4.7, 23.262], [1.606, 10.052, 19.481], [0.044, 8.692, 21.692], [10.404, 7.489, 18.135], [10.486, 3.297, 19.503], [3.54, 4.701, 23.264], [5.293, 2.037, 22.171], [0.477, 4.905, 18.521], [8.772, 10.063, 19.772], [7.046, 9.954, 23.276], [5.344, 2.198, 19.997], [1.793, 2.036, 22.164], [6.98, 8.907, 19.559], [1.798, 8.662, 23.641], [8.793, 3.413, 23.636], [0.039, 3.442, 21.679], [1.758, 6.361, 18.206], [5.251, 6.235, 18.401], [10.445, 8.91, 19.579], [1.716, 9.258, 16.23], [7.042, 3.445, 21.685], [7.044, 0.922, 21.886], [8.796, 8.664, 23.649], [9.378, 5.96, 16.427], [3.89, 2.482, 17.804], [7.042, 4.702, 23.269], [7.032, 3.598, 19.59], [3.464, 9.034, 19.559], [5.242, 10.038, 19.745], [8.799, 0.605, 23.697], [8.737, 6.184, 18.369], [1.844, 2.622, 20.018], [8.762, 4.676, 19.701], [1.669, 6.726, 16.262], [10.384, 3.77, 14.913], [3.553, 8.695, 21.69], [3.504, 10.396, 17.979], [8.796, 7.29, 22.177], [8.944, 0.768, 15.221], [4.832, 6.069, 16.364], [5.525, 10.074, 15.51], [3.353, 7.883, 16.004], [3.631, 4.266, 15.341], [6.817, 9.716, 15.287], [0.068, 1.826, 14.732], [8.555, 5.656, 12.954], [0.042, 0.917, 12.917], [5.766, 3.799, 16.09], [3.314, 5.173, 18.586], [4.737, 4.756, 15.902], [3.802, 2.31, 15.418], [6.983, 4.894, 17.861], [6.95, 2.458, 17.852], [6.249, 3.56, 12.693], [7.436, 5.994, 12.23], [0.042, 8.084, 16.128], [6.955, 3.719, 16.87], [7.006, 10.306, 18.004]]}, "structure_after_r2SCAN": {"cell_angstrom": [10.5, 10.5, 29.0], "elements": "O O O O O Si O Si O O O O Si O Si O Si O Si O O O O Si O Si Si Si O Si O O O Si O Si Si O Si Si O O Si O O Si O Si O O O O O O O Si Si O O O O Si O O O O O O Si O O Si O Hf O O O O Hf Hf O O Hf O O Hf O O Hf O Hf O O O O O Hf O Hf O O O O O O O Hf O O O Hf Hf Hf O O Hf O Hf Hf O O O Hf Hf Hf O O O O O O Hf Hf Hf O O Hf O O O O O O Hf O O B Sc O O Sc B O O O B Sc O O O O Sc B O", "tags": "00010111010101100110000000010110111000000010110111001100010111111011110112222121121122112121222212112222122121122112121222111122211211121111121211111111111111111111", "positions_angstrom": [[1.98, 3.914, 8.06], [7.871, 2.614, 8.178], [5.545, 5.747, 6.682], [4.659, 7.782, 10.098], [4.013, 0.08, 6.102], [-0.001, 1.498, 11.575], [3.322, 5.085, 10.414], [0.368, 4.683, 11.775], [9.98, 6.447, 5.3], [6.109, 0.975, 11.727], [4.756, 4.007, 8.449], [3.932, 1.326, 13.178], [0.583, 4.335, 8.789], [6.762, 9.362, 10.347], [3.853, 8.54, 11.3], [0.914, 9.46, 9.039], [7.845, 2.907, 6.563], [0.123, 3.09, 11.822], [2.018, 0.018, 9.668], [8.814, 4.104, 6.042], [8.344, 1.584, 5.727], [6.611, 7.559, 8.359], [1.002, 4.284, 5.646], [5.262, 9.753, 6.718], [1.362, 9.98, 6.526], [8.335, 0.04, 6.25], [10.143, 5.045, 6.14], [7.879, 8.968, 14.412], [5.351, 8.254, 6.094], [5.859, 4.843, 12.278], [8.932, 7.753, 14.463], [2.798, 0.661, 8.353], [8.298, 4.14, 13.717], [6.402, 9.899, 11.876], [1.532, 0.397, 15.491], [9.176, 7.733, 5.938], [5.084, 4.227, 6.88], [10.095, 8.07, 7.235], [2.203, 3.553, 6.472], [0.196, 9.522, 7.591], [6.27, 3.27, 6.312], [4.989, 9.603, 8.305], [4.966, 2.036, 12.211], [9.394, 0.018, 7.505], [9.04, 1.348, 10.561], [4.527, 4.048, 10.036], [2.123, 1.965, 6.167], [3.092, 5.798, 11.865], [7.604, 9.595, 12.884], [5.881, 4.695, 10.645], [6.756, 10.362, 6.589], [8.835, 9.25, 5.321], [2.853, 7.408, 11.86], [5.0, 9.129, 12.276], [10.26, 2.956, 8.962], [2.582, 0.539, 6.754], [6.294, 7.138, 6.812], [3.011, 9.76, 10.653], [7.734, 7.048, 6.131], [4.454, 5.564, 12.722], [7.675, 2.547, 15.685], [8.755, 3.618, 15.158], [9.538, 5.468, 12.234], [1.727, 5.181, 12.505], [1.166, 1.103, 10.502], [10.331, 5.324, 7.743], [4.293, 2.63, 10.785], [0.594, 5.058, 10.194], [8.978, 2.121, 9.209], [4.964, 3.48, 19.426], [3.7, 4.014, 6.064], [5.802, 8.589, 9.309], [9.849, 8.735, 17.268], [1.372, 6.001, 21.792], [4.869, -0.682, 23.32], [-0.379, -0.369, 21.493], [4.868, 2.125, 23.257], [-0.398, 0.793, 17.5], [8.372, 0.751, 21.787], [4.873, -0.303, 17.786], [8.303, 0.901, 19.499], [1.369, -0.682, 23.315], [3.255, 2.191, 19.136], [4.818, -0.387, 15.668], [4.873, 7.378, 23.266], [4.872, 6.002, 21.796], [3.194, 6.423, 17.658], [1.39, 6.244, 19.621], [3.122, 8.667, 22.891], [8.378, 6.257, 19.703], [-0.377, 8.669, 22.889], [6.614, 6.153, 17.864], [3.121, -0.368, 21.499], [8.372, 4.566, 23.317], [4.867, 4.564, 23.319], [6.625, 7.41, 21.314], [1.288, -0.841, 17.076], [-0.379, 4.884, 21.497], [8.345, -0.37, 17.666], [4.798, 6.275, 19.673], [1.37, 4.565, 23.313], [3.121, 4.885, 21.497], [1.368, 2.125, 23.252], [6.621, 4.886, 21.504], [4.147, 7.964, 14.861], [3.115, 2.155, 21.302], [-0.381, 3.414, 22.882], [1.252, 8.813, 19.131], [-0.379, 7.405, 21.311], [10.01, 6.28, 17.788], [10.048, 2.064, 19.108], [3.117, 3.415, 22.883], [4.87, 0.75, 21.79], [-0.041, 3.711, 18.129], [8.38, 8.804, 19.336], [6.622, 8.668, 22.895], [4.941, 0.93, 19.593], [1.37, 0.75, 21.784], [6.604, 7.686, 19.193], [1.374, 7.376, 23.261], [8.37, 2.126, 23.256], [-0.384, 2.156, 21.299], [1.329, 5.115, 17.826], [4.84, 4.99, 18.056], [10.061, 7.696, 19.227], [1.387, 8.101, 15.865], [6.619, 2.159, 21.304], [6.621, -0.364, 21.506], [8.373, 7.377, 23.269], [8.806, 4.961, 16.063], [3.451, 1.192, 17.441], [6.619, 3.416, 22.888], [6.628, 2.324, 19.197], [3.091, 7.751, 19.207], [4.866, 8.784, 19.391], [8.376, -0.681, 23.316], [8.34, 4.962, 18.066], [1.404, 1.366, 19.61], [8.324, 3.427, 19.378], [1.234, 5.581, 15.906], [10.13, 2.811, 15.028], [3.13, 7.408, 21.31], [3.175, 9.089, 17.606], [8.372, 6.004, 21.797], [8.486, -0.321, 15.35], [4.467, 4.929, 15.996], [5.112, 8.871, 15.088], [2.966, 6.671, 15.642], [3.111, 3.178, 15.105], [6.419, 8.517, 14.866], [-0.303, 0.915, 14.868], [8.361, 5.139, 12.848], [-0.113, 0.67, 12.875], [5.234, 2.596, 15.81], [2.871, 3.896, 18.202], [4.269, 3.62, 15.592], [3.451, 1.228, 15.128], [6.584, 3.661, 17.5], [6.584, 1.253, 17.401], [5.767, 3.333, 12.851], [7.167, 5.77, 12.512], [-0.332, 7.02, 15.834], [6.513, 2.539, 16.485], [6.608, 9.064, 17.602]]}, "run_times": ["melt and quench of 2 cells with the learned potential PET-MAD, 64 runs (164 atoms): 2,344 to 6,112 s each on 4 vCPUs (AMD EPYC, Intel Xeon).", "r²SCAN relaxation, 128 runs (164 atoms): 100 to 1,274 s each on 16 vCPUs (AMD EPYC, Intel Xeon).", "HSE06 single point, 4 runs (164 atoms): 484 to 896 s each on 16 vCPUs (AMD EPYC, Intel Xeon)."]}